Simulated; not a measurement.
{"formula": "Cu2CdSiTe4", "space_group": "I-42m", "property": "surface energy and band edges", "of": {"face": "(1 0 1)", "terminations": ["half a plane of Cd, with Te at 0.73 Å beneath it as cut", "half a plane of Cd, with Te at 0.73 Å beneath it as cut"]}, "method": {"name": "r²SCAN+rVV10 on a slab, with HSE06 for the band edges that are marked so", "program": "dft", "known_error": "In our tests on ten faces, ionisation energies were on average 0.4 eV off in HSE06 and 0.8 in r²SCAN, and up to 1.1 and 1.7 too low (MgO), and seven faces' affinities 0.3 and 0.4 eV off on average, and up to 0.9 and 1.2; the surface energy is untested."}, "notes": ["The band edges are the crystal's own, and leave out the face's states in the gap, which either side may hold.", "The cut leaves half of one plane on each side, and a face that ends in a whole plane can have very different values.", "The cut breaks 4.9 Cd–Te (2.83 Å) and 4.9 Cu–Te (2.56 Å) bonds per nm², for the two new faces together.", "The slab's two sides end in the same planes, but their atoms may lie differently, so its energy and stress are their means, and any pair of numbers has one for each.", "The slab is bare and stoichiometric. A learned potential (PET-OMat) chose its cut and starting positions, from which r²SCAN+rVV10 relaxed it, with its middle held. A reconstruction may have been missed.", "The remaining notes are on the crystal's structure and ground state.", "r²SCAN+rVV10 puts Cu's and Ag's filled d levels too high, so such a compound's gap is typically 0.6 to 1.1 eV too narrow, and can close.", "With spin–orbit coupling a gap in r²SCAN+rVV10 is usually too narrow, so it needn't be nearer the real one than the gap without."], "caution": "Some of these results are doubtful; see the notes after them.", "structure": {"cell": {"a": 6.117, "c": 11.784}, "sites": [["Cu", "4d", 0, 0.5, 0.25], ["Cd", "2a", 0, 0, 0], ["Si", "2b", 0, 0, 0.5], ["Te", "8i", 0.2299, 0.2299, 0.3651]], "relaxed_in": "r²SCAN+rVV10", "starting_structure": "a calculated one from the Materials Project", "slab": {"atoms": 64, "thickness_A": 21.7, "surface_cell": {"a": 7.31, "b": 11.32, "gamma": 101.1}}}, "values": {"mean_surface_energy_J_per_m2": 0.55, "ionisation_energy_eV": [4.79, 4.94], "electron_affinity_eV": [4.05, 4.19], "ionisation_energy_hse06_eV": [5.19, 5.33], "electron_affinity_hse06_eV": [3.9, 4.03], "filled_surface_states_above_valence_top_eV": 0.11, "mean_tensile_surface_stress_averaged_over_directions_N_per_m": 0.1, "outer_atoms_move_out_from_slab_middle_A": [{"Cd": -1.76}, {"Cd": -1.67}]}, "ground_state": {"method": "r²SCAN+rVV10", "program": "dft", "energy_above_hull_meV_per_atom": 6, "magnetic_order": "none"}, "notes_on_the_results": {"notes": ["Relaxing forms new Cu–Cd bonds of 2.75 Å.", "It moves Cd atoms by up to 2.1 Å, so the values are of a face that has rearranged, and may no longer end as it was cut.", "The values leave out spin–orbit coupling, which takes the crystal's gap from 0.75 to 0.58 eV, and can move both band edges.", "Another cut of this face gives 0.58 J/m²."]}, "run_times": {"this_property": ["The learned potential PET-OMat, first guess at the structure, which DFT may not use (8 atoms): 10 s on 4 vCPUs (AMD EPYC).", "The learned potential PET-OMat, screening and relaxations of candidate slabs, 3 runs (at most 128 atoms): from 43 s (1 face) to 3.1 min (12 faces) on 16 vCPUs (Intel Xeon), summing to 5.0 min.", "r²SCAN+rVV10 relaxation in a fixed cell, 11 runs (cell with vacuum): from 88 s (24 atoms, 25 k-points, 3 steps) to 30 min (64 atoms, 8 k-points, 4 steps) on 16 vCPUs (AMD EPYC), summing to 2.1 h.", "r²SCAN+rVV10 single point, 19 runs: from 29 s (24 atoms, 9 k-points, cell with vacuum) to 14 min (64 atoms, 12 k-points, cell with vacuum) on 16 vCPUs, summing to 81 min.", "r²SCAN+rVV10 single point, 5 runs: from 17 s (8 atoms, 128 k-points) to 67 s (24 atoms, 9 k-points, cell with vacuum) on 4 vCPUs (AMD EPYC), summing to 3.5 min.", "r²SCAN+rVV10 single point (64 atoms, 40 k-points, cell with vacuum): 9.9 min on 32 vCPUs (AMD EPYC).", "r²SCAN+rVV10 single point with band energies, 4 runs (cell with vacuum): from 3.5 min (40 atoms, 16 k-points, bands at 20 k-points) to 31 min (64 atoms, 12 k-points, bands at 17 k-points) on 16 vCPUs (AMD EPYC), summing to 53 min.", "r²SCAN+rVV10 single point with band energies, 2 runs (8 atoms, bands at 1 k-point): 11 s (75 k-points) and 12 s (5×5×5 k-mesh) on 4 vCPUs (AMD EPYC).", "HSE06 single point with band energies (8 atoms, 75 k-points, bands at 3 k-points): 56 s on 16 vCPUs (AMD EPYC).", "HSE06 single point, 3 runs (24 atoms, 9 k-points, cell with vacuum): 4.6 to 13 min each on 16 vCPUs (AMD EPYC), summing to 23 min.", "HSE06 single point, 2 runs (48 atoms, 6 k-points, cell with vacuum): 33 min to 3.1 h each on 32 vCPUs (AMD EPYC).", "Together these used 199 vCPU-hours.", "These runs were for 5 cuts of its faces together."]}}